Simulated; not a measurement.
{"formula": "KSnVCl6", "space_group": "P312", "property": "magnetic ground state among collinear orders", "method": {"name": "r²SCAN+U+rVV10 (U = 1 eV on V)", "program": "dft", "known_error": "On oxides and halides with a U in our tests, it told rightly whether a magnet has a net moment or is an antiferromagnet in 158 of 184, missed measured ordered moments by 0.3 μB on average, and gave an order to 10 of 11 that really have none. Its competing phases and elements may have used any of our builds. Put on one zero, their energies agreed within 0.13 meV per atom in nine of ten, but about one magnetic run in fifty ended in another state."}, "notes": ["The moments are spins alone, and a site's is that within a sphere whose radius is about 0.4 of its atom's shortest bond.", "The values with spin–orbit coupling rest on a further run, with no atom moved and the spins started along c. All the others leave it out.", "In our tests on five chlorides and bromides, the gap in r²SCAN with a U was up to 1.5 eV too narrow."], "caution": "Some of these results are doubtful; see the notes after them.", "values": {"magnetic_order": "ferromagnetic", "kind_of_order_is_decided_in_this_method": false, "net_moment_μB_per_formula_unit": 2.0, "magnetisation_T": 0.09, "site_moments_μB": {"V": 1.8}, "with_spin_orbit": {"sizes_of_spin_moments_μB": {"V": 1.8}, "net_spin_moment_μB_per_formula_unit": 2.0}, "without_it_on_the_same_k_points": {"sizes_of_spin_moments_μB": {"V": 1.8}, "net_spin_moment_μB_per_formula_unit": 2.0}, "list_of_orders": [{"order": "spins opposed in all of the V–V pairs at 6.32 Å and none at 6.88 Å", "energy_meV_per_magnetic_atom": -0.1}, {"order": "spins opposed in half of the V–V pairs at 6.32 Å and none at 6.88 Å", "energy_meV_per_magnetic_atom": -0.1}, {"order": "parallel spins", "energy_meV_per_magnetic_atom": 0}, {"order": "spins opposed in all of the V–V pairs at 6.32 Å and 2/3 at 6.88 Å", "energy_meV_per_magnetic_atom": 4.5}]}, "structure": {"cell": {"a": 6.876, "c": 6.323}, "sites": [["K", "1a", 0, 0, 0], ["Sn", "1d", "1/3", "2/3", 0.5], ["V", "1f", "2/3", "1/3", 0.5], ["Cl", "6l", 0.3874, 0.0443, 0.7209]], "relaxed_in": "r²SCAN+U+rVV10 (U = 1 eV on V)", "starting_structure": "a calculated one from the Alexandria database"}, "ground_state": {"method": "r²SCAN+U+rVV10", "program": "dft", "energy_above_hull_meV_per_atom": 69}, "notes_on_the_results": {"notes": ["By their coarse meshes of k-points, the list's energies can be several meV off.", "The magnetic order is undecided, since the lowest states are too close to rank with confidence. One of them has opposed spins and no net moment, and the values are for another.", "No state is clearly lower than this one, of those found from seven collinear starts. The list's distances and energies, per V, are from rougher runs with fewer k-points, on the structure relaxed from parallel spins. With the full k-points, and relaxed only where that promised a gain, the best other state lies 0.1 meV per V lower. That is so slight that parallel spins are shown by convention. The gap depends on the order: in r²SCAN+U+rVV10 and on the same k-points, another state, with opposed spins and no net moment, has a gap that is 0.07 eV wider. The list leaves out further states, from +4.6 up.", "The electrons with a U may settle in several states, and this is the lowest that a search found in this cell."]}}